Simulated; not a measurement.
{"property": "formation energy and charge levels of a defect in a 2D semiconductor or insulator", "host": "monolayer WS₂ (2H)", "formula": "WS2", "defect": "As on a site of S", "symbol": "As_S", "series": ["Atoms on a site of S, in monolayer WS₂, with what is put in changing", "Monolayers with As on the site of an anion, with the host changing", "As_S in monolayer WS₂, with the biaxial strain changing"], "method": "Plane-wave PAW DFT in our DFT code, on a free-standing monolayer that repeats only in its plane, with no symmetry and no vibrations. r²SCAN+rVV10 made 50 rough relaxations in a cell of 48 sites at one k-point, from different sites, remade bonds, random moves and net spins, and from the lowest neutral shapes among 120 relaxations in the learned potential PET-MAD and in another. r²SCAN+rVV10 relaxed the lowest few at each charge in the main cell of 108 sites at Γ, and HSE06, which has no dispersion here, relaxed the lowest few of those, and each charge's shape at the next. r²SCAN+rVV10 also tried HSE06's lowest. rev-vdW-DF2 relaxed only r²SCAN+rVV10's lowest, or failing that HSE06's. Each of these three functionals has its own lattice, which is held. Forces were brought under 0.025 eV/Å. The charges from −2 to +2 were tried. The screened hybrid is a single point on HSE06's structure. It is r²SCAN with a share of exact exchange that follows the sheet's calculated screening, from 7% at short range to 100% at long range. Spin–orbit coupling is only in the values that name it, which are single points with any moment along the normal. Each listed charge's lowest state in the main cell was tested by our DFT code's search for lower electronic states. A charged cell is corrected to a lone defect by our own form of the dielectric-slab correction (after Komsa and others, Phys. Rev. X 4, 031044), with r²SCAN+rVV10's static polarisabilities and the far atoms' potentials. VASP 6.6.1 repeated r²SCAN+rVV10's structures as single points.", "lab_check_and_known_error": "This kind missed its lab check for levels, sites and ionisation energies, and passed it for the type of doping. The levels were measured by tunnelling in Mo and W dichalcogenides on substrates, while these sheets are free, and are themselves uncertain by 0.1 to 0.35 eV. With spin–orbit shifts added, HSE06's one-electron levels missed 21 measured depths by 0.30 eV on average (14% of the gap, against a mark of 10%), mostly by being shallower, and ordered 87% of clearly different pairs rightly. Its charge transition levels missed 12 by 0.29 eV (15%), the screened hybrid's by 0.27 (14%), and both ordered only 55% rightly. HSE06 had the measured type of doping in 24 of 26 cases, and the site, shape or spin in 10 of 14, some of them measured on thicker crystals, and two hosts' ionisation energies missed by 3% on average. Before doubtful measurements were set aside those were 25 of 29, 10 of 15 and, for three hosts, 6%. No formation energy was checked against a measurement. In r²SCAN+rVV10, and mostly in Mo and W dichalcogenides, a cell about twice as large moved formation energies and levels by 0.02 eV on average (under 1% of the mean energy or gap), though a shallow carrier's can move by 0.2. In that functional VASP repeated 49 formation energies to 0.02 eV on average (0.7% of their mean size), and 99 levels to under 0.01 eV (0.3% of the gap). In 59 cases from across this kind, a search with three times the starts found an HSE06 state that was over 0.1 eV lower (4% of a typical gap) at 10 of 195 charges, by up to 0.85 eV, though at none in a Mo or W dichalcogenide.", "definitions": "A defect counts as named while its guests stay near their sites and no other atom leaves its own by most of a bond. Other defects of the same atoms, such as swaps, weren't searched in full. Charge transition levels are thermodynamic, between the lowest shapes and spins found at each charge, and include the weakly screened energy of charging a sheet in vacuum. Of the band gaps, only the screened hybrid's and G₀W₀'s have that energy too, so a level just beyond another method's edge (a negative depth) can be inside a free sheet's gap. The screened hybrid's depths can be a few tenths of an eV too large, as its gap is mostly wider than G₀W₀'s and lacks spin–orbit coupling. A substrate or a dielectric would narrow the gap, and make donors and acceptors shallower. A carrier spreads over the cell if its mean weight on the outer half of the atoms is over 60% of that on all. A charge that is only such a carrier isn't counted, and a method that doesn't hold a charge has no value for its levels. A defect that is positive at mid-gap acts as a donor, and one that is negative as an acceptor, while a neutral one may still be a deep trap. There two charges are given where a level lies within 0.1 eV, and a neutral defect's spread carrier counts as given up. The screening length is 2π times the in-plane polarisability. One-electron levels are Kohn–Sham eigenvalues above that method's valence band, aligned by the far atoms with no charge correction. They're among the ten bands on either side of the last filled one, less those that spread over the cell. Without spin or spin–orbit coupling each holds two electrons. HSE06's solid reservoirs have r²SCAN+rVV10's cells, which are scaled to its own minimum unless they hold layers, chains or molecules. In a limit that is rich in one of the host's elements, the monolayer sets the other's, and no further compound is considered. A method in which the monolayer is unstable against its elements has no such limits. Heights count from the bent sheet, and nearest atoms are in Å from the defect's middle, with z along the normal. Moments are Hirshfeld's. A small v is a vacancy.", "notes": ["As_S(+1) has another spin within 0.05 eV in HSE06, so its spin is undecided.", "At the charge +2, HSE06 didn't hold a further hole at the defect.", "At the charge -2, r²SCAN+rVV10 didn't hold a further electron at the defect.", "In the screened hybrid the charge +1 is stable over less than 0.15 eV, which is within the method's error."], "host_values": {"lattice_constants_Å": {"HSE06": [3.159], "r²SCAN+rVV10": [3.17], "rev-vdW-DF2": [3.173]}, "bonds_in_HSE06_Å": {"W–S": [2.4]}, "band_gap_eV": {"HSE06": 2.36, "screened hybrid": 2.93, "r²SCAN+rVV10": 1.97, "rev-vdW-DF2": 1.86, "r²SCAN+rVV10 with spin–orbit coupling": 1.71, "G₀W₀ from r²SCAN, on HSE06's structure": 2.7}, "valence_band_from_the_vacuum_eV": {"HSE06": -6.11, "screened hybrid": -6.43, "r²SCAN+rVV10": -5.95, "rev-vdW-DF2": -5.93, "r²SCAN+rVV10 with spin–orbit coupling": -5.72}, "static_screening_length_in_r²SCAN+rVV10_Å": 37.7, "formation_energy_eV_per_formula_unit": {"HSE06": -2.74, "r²SCAN+rVV10": -2.55, "rev-vdW-DF2": -2.49}}, "formation_energy_when_neutral_eV": {"from solid As (R-3m) and α-S": {"HSE06": 2.41, "r²SCAN+rVV10": 2.37, "rev-vdW-DF2": 2.27, "r²SCAN+rVV10 in VASP": 2.37}, "on the two limits": "They are lower bounds, since a guest's own compounds with the host's elements may form first, which can raise them by several eV.", "W-rich, with As from solid As (R-3m)": {"HSE06": 1.04, "r²SCAN+rVV10": 1.1, "rev-vdW-DF2": 1.03}, "S-rich, with As from solid As (R-3m)": {"HSE06": 2.41, "r²SCAN+rVV10": 2.37, "rev-vdW-DF2": 2.27}}, "charge_with_the_Fermi_level_at_mid_gap": {"HSE06": "-1", "screened hybrid": "-1", "r²SCAN+rVV10": "-1", "rev-vdW-DF2": "-1"}, "charges_stable_within_the_gap": {"HSE06": [0, -1], "screened hybrid": [1, 0, -1]}, "charge_transition_levels": [{"transition": "(+1/0)", "caution": "Some of these results are doubtful; see the notes after them.", "from_the_vacuum_eV": {"HSE06": -6.34, "screened hybrid": -6.33}, "above_the_valence_band_eV": {"HSE06": -0.22, "screened hybrid": 0.1}, "below_the_conduction_band_eV": {"HSE06": 2.59, "screened hybrid": 2.83}, "notes_on_the_results": {"caution": ["The defect overlaps its images, so this value depends on the cell's size."]}}, {"transition": "(0/-1)", "caution": "Some of these results are doubtful; see the notes after them.", "from_the_vacuum_eV": {"HSE06": -5.48, "screened hybrid": -5.47, "r²SCAN+rVV10": -5.4, "rev-vdW-DF2": -5.4, "r²SCAN+rVV10 with spin–orbit coupling": -5.26, "r²SCAN+rVV10 in VASP": -5.41}, "above_the_valence_band_eV": {"HSE06": 0.64, "screened hybrid": 0.96, "r²SCAN+rVV10": 0.55, "rev-vdW-DF2": 0.53, "r²SCAN+rVV10 with spin–orbit coupling": 0.47}, "below_the_conduction_band_eV": {"HSE06": 1.73, "screened hybrid": 1.97, "r²SCAN+rVV10": 1.43, "rev-vdW-DF2": 1.33, "r²SCAN+rVV10 with spin–orbit coupling": 1.25}, "notes_on_the_results": {"caution": ["In r²SCAN+rVV10 with spin–orbit coupling a carrier spreads over the cell, unlike in HSE06."]}}], "agreement_of_the_methods": "HSE06, r²SCAN+rVV10 and rev-vdW-DF2 agree on the sign of the formation energy from the elements, and span 0.14 eV, or 6% of the largest. HSE06, screened hybrid, r²SCAN+rVV10 and rev-vdW-DF2 agree on its charge at mid-gap. From the vacuum, the 2 functionals' (+1/0) levels span 0.01 eV, or 0% of HSE06's gap. From the vacuum, the 4 functionals' (0/-1) levels span 0.08 eV, or 3% of HSE06's gap.", "states": [{"charge": 1, "method": "HSE06", "net_spin_μB": 2, "structure": "One As lies 0.27 Å outwards from a site of S, with 3 W at 2.57 Å.", "largest_moments_μB": ["As 0.18", "W 0.14", "W 0.13", "W 0.12", "W 0.09", "W 0.09", "W 0.08"], "Bader_charges_e": ["As -0.23"], "one_electron_levels_in_the_gap_eV": {"HSE06": ["0.28 (×2): down, empty, 62% on W, 29% on S, 8% on As"]}, "charge_correction_eV": 0.72, "nearest_atoms": ["As 0.00 0.00 1.83", "W -0.01 -1.80 -0.01", "W 1.56 0.90 0.00", "W -1.56 0.90 -0.01", "S 0.00 0.00 -1.57", "S -1.58 2.73 1.55", "S 1.57 -2.73 1.55", "S -3.16 0.00 1.55", "S 3.16 0.00 1.56", "S -1.58 -2.74 1.55", "S 1.58 2.73 1.55"], "next_states_found": [{"higher_by_eV": {"HSE06": 0.0}, "net_spin_μB": 0, "structure": "One As lies 0.25 Å outwards from a site of S, with 3 W at 2.56 Å."}]}, {"charge": 0, "method": "HSE06", "net_spin_μB": 1, "structure": "One As lies 0.25 Å outwards from a site of S, with 3 W at 2.55 (×2) and 2.59 Å.", "largest_moments_μB": ["W 0.17", "As 0.13", "W 0.10", "W 0.06"], "Bader_charges_e": ["As -0.28"], "one_electron_levels_in_the_gap_eV": {"HSE06": ["0.42: down, empty, 58% on W, 29% on S, 13% on As"], "r²SCAN+rVV10 with spin–orbit coupling": []}, "nearest_atoms": ["As 0.00 0.00 1.81", "W 1.60 0.86 0.01", "W -1.60 0.86 0.01", "W -0.01 -1.84 -0.02", "S 0.00 -0.01 -1.54", "S -1.59 2.70 1.56", "S 1.57 -2.75 1.55", "S 1.58 2.70 1.56", "S -1.58 -2.75 1.55", "S -3.18 -0.03 1.57", "S 3.18 -0.03 1.57"]}, {"charge": -1, "method": "HSE06", "net_spin_μB": 0, "structure": "One As lies 0.22 Å outwards from a site of S, with 3 W at 2.55 Å.", "Bader_charges_e": ["As -0.35"], "one_electron_levels_in_the_gap_eV": {"HSE06": ["0.01: filled, 56% on W, 39% on S, 5% on As"], "r²SCAN+rVV10 with spin–orbit coupling": []}, "charge_correction_eV": 0.8, "nearest_atoms": ["As 0.00 0.00 1.78", "W 0.00 -1.83 0.01", "W 1.58 0.92 0.01", "W -1.59 0.92 0.01", "S 0.00 0.00 -1.53", "S 1.58 -2.74 1.56", "S 3.16 0.00 1.56", "S -3.16 0.00 1.56", "S -1.58 -2.74 1.56", "S -1.58 2.74 1.56", "S 1.58 2.74 1.56"]}], "run_times": ["r²SCAN+rVV10 single point in our DFT code (48 atoms): 13 s on 4 vCPUs (AMD EPYC).", "r²SCAN+rVV10 rough relaxations of the search, up to eight in turn, in our DFT code, 13 runs (48 atoms): 24 to 971 s each on 4 vCPUs (AMD EPYC, Intel Xeon).", "relaxations with a learned potential, and not DFT (48 atoms): 6 s on one shared H100.", "relaxations with the learned potential PET-MAD, and not DFT (48 atoms): 59 s on 16 vCPUs (Intel Xeon).", "r²SCAN+rVV10 single point in our DFT code, 4 runs (108 atoms): 21 to 57 s each on 16 vCPUs (AMD EPYC).", "r²SCAN+rVV10 relaxation in our DFT code, 7 runs (108 atoms): 30 to 311 s each on 16 vCPUs (AMD EPYC, Intel Xeon).", "HSE06 single point in our DFT code (108 atoms): 15 s on one H200.", "HSE06 relaxation in our DFT code, 3 runs (108 atoms): 12 to 22 s each on one H200.", "HSE06 relaxation in our DFT code (108 atoms): 20 s on one H100.", "HSE06 relaxation in our DFT code (108 atoms): 2,277 s on 16 vCPUs (Intel Xeon).", "HSE06 search for a lower electronic state in our DFT code, 3 runs (108 atoms): 29 to 34 s each on one H200.", "HSE06 search for a lower electronic state in our DFT code (108 atoms): 53 s on one H100.", "screened hybrid single point in our DFT code (108 atoms): 20 s on one H200.", "screened hybrid single point with a search for a lower electronic state in our DFT code, 2 runs (108 atoms): 32 to 93 s each on one H200.", "rev-vdW-DF2 single point in our DFT code (108 atoms): 19 s on 16 vCPUs (AMD EPYC).", "rev-vdW-DF2 relaxation with a search for a lower electronic state in our DFT code, 3 runs (108 atoms): 54 to 163 s each on 16 vCPUs (AMD EPYC).", "r²SCAN+rVV10 search for a lower electronic state in our DFT code, 2 runs (108 atoms): 183 to 212 s each on 16 vCPUs (AMD EPYC).", "screened hybrid single point with a search for a lower electronic state in our DFT code (108 atoms): 92 s on one H100.", "r²SCAN+rVV10 spin–orbit single point in our DFT code (108 atoms): 9 s on one H200.", "r²SCAN+rVV10 spin–orbit single point with a search for a lower electronic state in our DFT code, 2 runs (108 atoms): 15 to 28 s each on one H200."]}